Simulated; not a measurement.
{"formula": "TaPt8Zn2", "space_group": "C2/m", "property": "plasma frequency and Fermi velocity", "method": {"name": "r²SCAN", "program": "The DFT code and BoltzTraP2 26.3.1", "known_error": "In our tests on 28 metals, its plasma frequencies missed the measured ones by 13% in the median and were mostly too high, most of all in the magnets Fe and FeSn, at 1.7 and 2.6 times the measured."}, "notes": ["BoltzTraP2 interpolated the bands from 7352 irreducible k-points. The sums over the Fermi surface are at 300 K, without spin–orbit coupling. The plasma frequency is Drude's, unscreened. All electrons are taken to have one mean free path λ, which isn't calculated. Correlations that make electrons heavier are left out."], "values": {"plasma_frequency_eV": 3.06, "rms_fermi_velocity_1e5_m_per_s": 2.84, "resistivity_times_mean_free_path_1e-16_ohm_m2": 16.6, "lowest_plasma_frequency_eV": 2.78, "highest_plasma_frequency_eV": 3.35, "resistivity_times_mean_free_path_along_best_axis_1e-16_ohm_m2": 14.2, "resistivity_times_mean_free_path_along_worst_axis_1e-16_ohm_m2": 21.1}, "structure": {"cell": {"a": 14.049, "b": 3.976, "c": 6.243, "beta": 107.36}, "sites": [["Ta", "2a", 0, 0, 0], ["Pt", "4i", 0.0974, 0, 0.4523], ["Pt", "4i", 0.1822, 0, 0.9265], ["Pt", "4i", 0.3626, 0, 0.8146], ["Pt", "4i", 0.4539, 0, 0.2746], ["Zn", "4i", 0.278, 0, 0.3628]], "relaxed_in": "r²SCAN", "starting_structure": "a calculated one from the Alexandria database"}, "ground_state": {"method": "r²SCAN", "program": "dft", "energy_above_hull_meV_per_atom": 89, "magnetic_order": "none"}, "notes_on_the_results": {"notes": ["The plasma frequency is 3.35 eV at 17° from c, 3.03 along b and 2.78 at 17° from the normal to the bc plane, with a root mean square of 3.06. On their own k-mesh, these sums have 0.68 states per eV and atom at the Fermi level.", "The resistivity times λ is 14.2 × 10⁻¹⁶ Ω m² at 19° from c, 16.0 along b and 21.1 at 19° from the normal to the bc plane, with a harmonic mean of 16.6."]}, "run_times": {"this_property": ["r²SCAN single point with band energies, 17 runs (11 atoms, 315 k-points): from 13 s (bands at 128 k-points) to 64 s (bands at 1,050 k-points) on 16 vCPUs (Intel Xeon), summing to 10 min.", "BoltzTraP2, band interpolation and Boltzmann transport, 4 runs (11 atoms, 7 bands): from 3 s (128 irreducible k-points) to 38 s (2,740 irreducible k-points) on 4 vCPUs (AMD EPYC), summing to 50 s.", "BoltzTraP2, band interpolation and Boltzmann transport (11 atoms, 7 bands, 7,352 irreducible k-points): 1.9 min on 32 vCPUs (AMD EPYC).", "Together these used 3.7 vCPU-hours."]}}